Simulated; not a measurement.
{"formula": "Mg2Cd3Se5", "space_group": "I-4m2", "property": "point defect", "of": {"defect": "interstitial H"}, "method": {"name": "r²SCAN+rVV10 supercell at one k-point, searched from several starting structures in PBEsol, corrected for its size, and set against HSE06's band edges", "program": "VASP 6.6.1, with our DFT code for the band edges and the permittivity, and pydefect 0.10.1 for the correction", "known_error": "Hydrogen's levels were 0.07 eV from measured ones on average in eight semiconductors; formation energies were 0.5 eV off for Schottky and Frenkel pairs, nearly all in halides, and a like calculation of neutral oxygen vacancies was 0.8 eV off."}, "notes": ["Charges from +1 to −1 were calculated, in a supercell of 50 atoms whose images lie 9.6 Å apart. There, at one mean-value k-point, away from Γ, VASP relaxed eleven defect structures with PBEsol, and then, with r²SCAN+rVV10, the best at each charge that the defect held. A relaxation stops, often at its first step in the second functional, once it is predicted to gain under 4 meV more in the first or 8 meV in the second, and that gain is counted. One that runs out of steps may have up to 50 meV left. The size correction (after Kumagai and Oba) uses a static permittivity of 8.2 to 8.4 by axis.", "H₂ is taken as no richer than at 1000 K and 1 bar, and all else is at 0 K.", "Only its likeliest places were calculated, so a lower one may have been missed. Only the nearest neighbours are listed, so longer bonds may be left out.", "The remaining notes are on the crystal's structure and ground state.", "The gap in r²SCAN+rVV10 is typically 20 to 30% too narrow, by our tests."], "caution": "Some of these results are doubtful; see the notes after them.", "values": {"host_band_gap_eV": 2.25, "stable_charges": [1, -1], "transition_levels": [{"charges": "+1/-1", "above_valence_band_eV": 1.66, "below_conduction_band_eV": 0.6}], "formation_energy_with_fermi_level_at_valence_band_top_eV": {"+1": 0.47, "-1": 3.79}, "formation_energy_with_fermi_level_in_mid_gap_eV": 1.6, "growth_for_these_energies": {"favours_the_defect": "most", "chemical_potentials_from_elements_at_0_K_eV": {"H": -0.71}, "in_equilibrium_with": ["H₂ gas at 1000 K and 1 bar"]}}, "structure": {"cell": {"a": 4.272, "c": 30.034}, "sites": [["Mg", "4e", 0, 0, 0.4008], ["Cd", "2a", 0, 0, 0], ["Cd", "4e", 0, 0, 0.1984], ["Se", "2c", 0, 0.5, 0.25], ["Se", "4f", 0, 0.5, 0.0518], ["Se", "4f", 0, 0.5, 0.6466]], "relaxed_in": "r²SCAN+rVV10", "starting_structure": "a calculated one, made by putting other elements into a structure from the Materials Project or the Crystallography Open Database and relaxing it with the learned potential PET-OMat"}, "ground_state": {"method": "r²SCAN+rVV10", "program": "our DFT code", "energy_above_hull_meV_per_atom": 12, "magnetic_order": "none"}, "notes_on_the_results": {"notes": ["Aligned by the mean electrostatic potential, HSE06's valence-band top lies 0.30 eV below r²SCAN+rVV10's, and its conduction-band bottom 0.19 eV above r²SCAN+rVV10's, whose gap is 1.77 eV with the supercell's settings. Unless it is said below, a deep level stays put while those edges move, so its depth changes by that edge's shift.", "The level (+1/−1) takes more than one electron at once (negative U), and there the charge 0 lies 0.45 eV higher with its electron self-trapped (and its self-interaction taken out).", "At a charge of +1, it has 1 Se at 1.49 Å, and one Cd atom has moved 0.7 Å away from it. At a charge of −1, it has 2 Mg at 2.06 Å and 1 Cd at 2.10 Å.", "These further numbers aren't settled. The distortion that traps the electron costs 0.95 eV, so that its light would peak at 1.16 eV.", "With the Fermi level at the valence-band top, the formation energy is 2.58 eV at a charge of 0. By these runs that charge is never stable."]}, "run_times": {"this_property": ["Our DFT code, r²SCAN single point, 2 runs (10 atoms): 13 s (49 k-points) and 19 s (144 k-points) on 4 vCPUs (AMD EPYC).", "Our DFT code, r²SCAN single point with band energies, 2 runs (10 atoms, 49 k-points): 12 s (bands at 3 k-points) and 20 s (bands at 33 k-points) on 4 vCPUs (AMD EPYC).", "Our DFT code, HSE06 single point (10 atoms, 49 k-points): 53 s on 16 vCPUs (AMD EPYC).", "Our DFT code, r²SCAN single point with band energies (10 atoms, 81 k-points, bands at 4 k-points): 10 s on 4 vCPUs (Intel Xeon 6975P-C).", "Our DFT code, r²SCAN DFPT Γ-point phonons, permittivity and Born charges with their ground state (10 atoms, 81 k-points, further k-points of its own for the field's response): 3.2 min on 4 vCPUs (Intel Xeon 6975P-C).", "pydefect, finite-size charge corrections, 15 runs: 2 to 4 s each on 4 vCPUs (AMD EPYC), summing to 40 s.", "Its runs, timed or not, include those on the perfect crystal, and any on an element, but not those behind its hull of competing phases."]}}